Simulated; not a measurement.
{"formula": "Ba3Ge2As4", "space_group": "C2/c", "property": "effective masses", "method": {"name": "r²SCAN+rVV10 without spin–orbit coupling or phonons, as the bare bands' conductivity masses, averaged over each edge's carriers at 300 K", "program": "The DFT code and BoltzTraP2 26.3.1", "known_error": "In our tests against HSE06 with spin–orbit coupling, r²SCAN's mean masses were 8% off for the electrons of 12 semiconductors and 13% off for the holes of nine, which were mostly too light."}, "notes": ["A carrier's mass is the harmonic mean over directions.", "The distance to the next band is the least at one k-point, among the states within 0.1 eV of the edge."], "caution": "The crystal's structure or ground state is in some doubt; see the notes after the results.", "structure": {"cell": {"a": 9.673, "b": 17.657, "c": 7.741, "beta": 122.19}, "sites": [["Ba", "4e", 0, 0.0585, 0.25], ["Ba", "4e", 0, 0.566, 0.25], ["Ba", "4e", 0, 0.8115, 0.25], ["Ge", "8f", 0.1519, 0.3212, 0.3439], ["As", "8f", 0.2449, 0.4324, 0.2529], ["As", "8f", 0.2451, 0.1974, 0.2858]], "relaxed_in": "r²SCAN+rVV10", "starting_structure": "a calculated one from the Open Quantum Materials Database"}, "values": {"electron_mass_mₑ": 0.47, "electron_masses_by_direction_mₑ": {"along b": 0.3, "at 11° from a": 0.37, "at 11° from the normal to the ab plane": 3.4}, "electron_density_of_states_mass_mₑ": 0.7, "effective_density_of_conduction_states_at_300_K_per_cm3": 1.5e+19, "conduction_bottom_at": "Γ", "distance_to_the_next_conduction_band_eV": 0.44, "hole_mass_mₑ": 1.0, "hole_masses_by_direction_mₑ": {"at 14° from the normal to the ab plane": 0.54, "at 14° from a": 1.4, "along b": 2.6}, "hole_density_of_states_mass_mₑ": 1.6, "effective_density_of_valence_states_at_300_K_per_cm3": 5.1e+19, "valence_top_at": "Γ", "distance_to_the_next_valence_band_eV": 0.07}, "ground_state": {"method": "r²SCAN+rVV10", "program": "dft", "energy_above_hull_meV_per_atom": 0, "magnetic_order": "none"}, "notes_on_the_results": {"notes": ["The remaining notes are on the crystal's structure and ground state.", "At its size, the gap in r²SCAN+rVV10 is typically 20 to 40% too narrow, by our tests, and can be under half the real one."]}, "run_times": {"this_property": ["r²SCAN+rVV10 single point with band energies, 6 runs (18 atoms, 40 k-points): from 13 s (bands at 36 k-points) to 2.3 min (bands at 320 k-points) on 16 vCPUs (Intel Xeon), summing to 8.8 min.", "BoltzTraP2, band interpolation and Boltzmann transport (18 atoms, 8 bands, 770 irreducible k-points): 25 s on 4 vCPUs (AMD EPYC).", "Together these used 2.4 vCPU-hours."]}}